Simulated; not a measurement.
{"formula": "Cu2InAlSe4", "space_group": "I-42m", "property": "point defect", "of": {"defect": "Si on Al's site"}, "method": {"name": "HSE06 supercell at one k-point, with the atoms held where r²SCAN left them after a search in PBEsol, and corrected for its size", "program": "VASP 6.6.1, with our DFT code for the band gap and the permittivities, and pydefect 0.10.1 for the correction"}, "notes": ["Only the nearest neighbours are listed, so longer bonds may be left out.", "A shallow level's depth isn't the hybrid's own, since the model takes its mass and permittivity from the study in r²SCAN.", "The remaining notes are on the crystal's structure and ground state.", "r²SCAN puts Cu's and Ag's filled d levels too high, so such a compound's gap is typically 0.6 to 1.1 eV too narrow, and can close."], "caution": "Some of these results are doubtful; see the notes after them.", "values": {"host_band_gap_eV": 1.18, "stable_charges": [1, 0], "transition_levels": [{"charges": "+1/0", "above_valence_band_eV": 1.16, "below_conduction_band_eV": 0.01, "kind": "shallow donor"}]}, "structure": {"cell": {"a": 5.694, "c": 11.354}, "sites": [["Cu", "4d", 0, 0.5, 0.25], ["In", "2a", 0, 0, 0], ["Al", "2b", 0, 0, 0.5], ["Se", "8i", 0.2341, 0.2341, 0.3673]], "relaxed_in": "r²SCAN", "starting_structure": "a calculated one from the Alexandria database"}, "ground_state": {"method": "r²SCAN", "program": "our DFT code", "energy_above_hull_meV_per_atom": 5, "magnetic_order": "none"}, "notes_on_the_results": {"notes": ["Charges from +1 to −1 were calculated, in a supercell of 48 atoms whose images lie 10.6 Å apart. There, at one mean-value k-point, away from Γ, VASP relaxed ten defect structures with PBEsol, and then, with r²SCAN, the best at each charge that the defect held. A relaxation stops, often at its first step in the second functional, once it is predicted to gain under 4 meV more in the first or 8 meV in the second, and that gain is counted. One that runs out of steps may have up to 50 meV left. The size correction (after Kumagai and Oba) uses a static permittivity of 9.9 to 10.8 by axis, from our DFT code's perturbation theory with r²SCAN. That functional gives this crystal a direct gap of only 0.43 eV, so the permittivity is a rough one, from a coarse k-mesh that avoids the points of high symmetry.", "VASP then ran HSE06 on two of the defect's structures and on the perfect cell, with the atoms held. Those are the states that were stable in r²SCAN or might become so, and the hybrid hasn't tested any other charge. The valence-band top is the perfect cell's highest level, moved by r²SCAN's step from its k-point to the true top, and the gap of 1.2 eV is HSE06's by our DFT code.", "As the Fermi level rises through the gap, the defect's charge goes from +1 to 0. (+1/0) is shallow: no deeper state of its electron was found, and a hydrogen-like model with a calculated band mass of 0.12 free-electron masses binds it by roughly 0.015 eV. No negative state was found to be stable in the gap.", "Counting from the valence-band top, the study from r²SCAN's energies, in the same gap, has (+1/0) shallow, about 0.015 eV from the conduction-band bottom by a hydrogen-like model.", "At a charge of +1, it has 4 Se at 2.34 Å, where Al had 4 Se at 2.41 Å.", "Another form of this crystal is 1 meV per atom lower, so this one may be unstable to a distortion that this supercell can't hold."], "on_the_method": {"known_error": "Twenty donors' levels were 0.13 eV from measured ones on average, but the eight deeper than 0.1 eV were 0.3 off and the worst 1.2."}}, "run_times": {"this_property": ["Our DFT code, r²SCAN single point (8 atoms, 75 k-points): 9 s on 4 vCPUs (Intel Xeon).", "Our DFT code, HSE06 single point with band energies (8 atoms, 75 k-points, bands at 1 k-point): 45 s on 16 vCPUs (Intel Xeon).", "Our DFT code, r²SCAN single point with band energies (8 atoms, 5×5×5 k-mesh, bands at 4 k-points): 9 s on 4 vCPUs (Intel Xeon).", "Our DFT code, r²SCAN DFPT permittivity and Born charges with their ground state (8 atoms, 75 k-points): 17 min on 4 vCPUs (Intel Xeon).", "Our DFT code, r²SCAN DFPT Γ-point phonons with their ground state (8 atoms, 75 k-points): 16 min on 16 vCPUs (Intel Xeon).", "pydefect, finite-size charge corrections, 11 runs: 2 to 4 s each on 4 vCPUs, summing to 28 s.", "Its runs, timed or not, include those on the perfect crystal, and the semilocal search for the defect's structures."]}}